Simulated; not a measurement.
{"formula": "C21H21NO", "space_group": "P1", "property": "refractive index and optical absorption", "method": {"name": "r²SCAN+rVV10 by independent particles, moved to HSE06's gap, without excitons, local fields, phonons or spin–orbit coupling", "program": "dft", "known_error": "In our tests on three crystals of molecules or rare-gas atoms the refractive index was 6 to 9% too high, partly because their relaxed cells are denser than the measured ones."}, "notes": ["Local fields, which are strong in a molecule or a molecular ion, would lower the index most along its bonds, and can halve the birefringence, though they hardly changed a carbonate's.", "The onsets rest on HSE06's gap, which is too narrow in such crystals, and leave out excitons, which lower a real edge and so take back much of that error, or reverse it. In our two tests, that gap lay 0.3 and 0.4 eV above the measured edge of absorption.", "Coordinates of k are in the reciprocal axes of the conventional cell.", "The remaining notes are on the crystal's structure and ground state.", "In a crystal of molecules, the gap in r²SCAN+rVV10 was typically 35 to 45% narrower than by G₀W₀ in our tests."], "caution": "The crystal's structure or ground state is in some doubt; see the notes after the results.", "structure": {"cell": {"a": 5.475, "b": 7.866, "c": 9.443, "alpha": 82.49, "beta": 76.65, "gamma": 80.11}, "sites": [["C", "1a", 0, 0, 0], ["C", "1a", 0.0979, 0.46, 0.7825], ["C", "1a", 0.1636, 0.0988, 0.3084], ["C", "1a", 0.1549, 0.4185, 0.3084], ["C", "1a", 0.2035, 0.6699, 0.1122], ["C", "1a", 0.2617, 0.9397, 0.4026], ["C", "1a", 0.2556, 0.9359, 0.952], ["C", "1a", 0.3111, 0.4956, 0.1685], ["C", "1a", 0.3554, 0.7736, 0.008], ["C", "1a", 0.4157, 0.1961, 0.4438], ["C", "1a", 0.4459, 0.0028, 0.4783], ["C", "1a", 0.5305, 0.4086, 0.1017], ["C", "1a", 0.5352, 0.3107, 0.4927], ["C", "1a", 0.6942, 0.259, 0.596], ["C", "1a", 0.7041, 0.5741, 0.6358], ["C", "1a", 0.7964, 0.3968, 0.6515], ["C", "1a", 0.8087, 0.6927, 0.692], ["C", "1a", 0.8484, 0.901, 0.1055], ["C", "1a", 0.9948, 0.3424, 0.7248], ["C", "1a", 0.948, 0.7382, 0.1613], ["C", "1a", 1.0052, 0.6359, 0.7657], ["H", "1a", 0.0849, 0.7292, 0.8097], ["H", "1a", 0.1043, 0.8946, 0.4838], ["H", "1a", 0.1331, 0.5016, 0.3965], ["H", "1a", 0.2409, 0.0922, 0.1912], ["H", "1a", 0.2524, 0.4155, 0.8388], ["H", "1a", 0.4033, -0.0286, 0.5967], ["H", "1a", 0.3542, 0.8335, 0.3363], ["H", "1a", 0.3795, 0.0124, 0.8714], ["H", "1a", 0.4974, 0.4467, 0.4554], ["H", "1a", 0.555, 0.7272, 0.9709], ["H", "1a", 0.6034, 0.2821, 0.1484], ["H", "1a", 0.6441, 0.9466, 0.4412], ["H", "1a", 0.5465, 0.6205, 0.5825], ["H", "1a", 0.6422, 0.4591, -0.0005], ["H", "1a", 0.6495, 0.9498, 0.1436], ["H", "1a", 0.7385, 0.83, 0.6796], ["H", "1a", 0.8223, 0.6639, 0.242], ["H", "1a", 0.9568, 0.122, 0.325], ["H", "1a", 1.0671, 0.2053, 0.7332], ["H", "1a", 0.9199, 0.1261, 0.9566], ["H", "1a", 0.9628, 0.4167, 0.2938], ["O", "1a", 0.7545, 0.1054, 0.6427], ["N", "1a", 0.2481, 0.2432, 0.3573]], "relaxed_in": "r²SCAN+rVV10", "starting_structure": "a measured one from the Crystallography Open Database"}, "values": {"refractive_index_at_long_wavelengths": 1.82, "electronic_permittivity": 3.3, "refractive_index_at_589_nm": 1.89, "refractive_index_at_589_nm_by_polarisation": {"at 40° from c": 1.7, "at 14° from b": 1.9, "at 34° from a": 2.04}, "birefringence_at_long_wavelengths": 0.272, "birefringence_at_589_nm": 0.34, "abbe_number": 14, "onset_of_direct_absorption_at_1_per_μm_eV": 3.64, "onset_above_band_gap_eV": 0.11, "onset_of_direct_absorption_at_10_per_μm_eV": 3.65, "direct_absorption_at_589_nm_per_μm": 0, "efficiency_of_an_ideal_solar_cell_0.5_μm_thick_by_direct_absorption_percent": 0.7}, "ground_state": {"method": "r²SCAN+rVV10", "program": "dft", "energy_above_hull_meV_per_atom": 168, "magnetic_order": "none"}, "notes_on_the_results": {"notes": ["Every transition is moved up by 0.76 eV, which makes the least direct gap 3.64 eV, as in HSE06. The band gap in HSE06 is 3.52 eV, and without phonons nothing is absorbed between the two.", "The transition across r²SCAN+rVV10's least direct gap, at a point near k = (0.15, 0.48, 0.1), is weak: its Kane energy 2|p|²/m is 0.73 eV, as a mean over polarisations. The first transition at that point whose mean Kane energy is 1 eV or more lies 1.16 eV higher. But absorption is strong just above that gap, so the transition across the least direct gap doesn't describe the edge.", "Some polarisation reaches 1 per μm at 3.64 eV, and at 3.89 eV all of them do, a spread of 0.26 eV. The first polarisation lies at 35° from c and the last at 30° from b, 88° apart.", "Up to 11 eV, the mean ε₂, smoothed by 0.1 eV, has peaks of 4.2 at 3.8 eV, 3.7 at 4.9 eV, 2.7 at 6.0 eV and 0.91 at 8.3 eV.", "The remaining notes are on the crystal's structure and ground state.", "The crystal's relaxation moved far from the starting structure.", "Its volume ends 9% smaller than in the measured structure from which it began. The calculation leaves out thermal and zero-point expansion."]}, "run_times": {"this_property": ["HSE06 single point with band energies (44 atoms, 32 k-points, bands at 5 k-points): 23 s on 32 vCPUs (AMD EPYC).", "r²SCAN+rVV10 single point with independent-particle optics (44 atoms, 60 k-points, 158 bands, k·p interpolation between the k-points): 49 s on 16 vCPUs (AMD EPYC).", "r²SCAN+rVV10 single point with independent-particle optics (44 atoms, 60 k-points, 1 k-point for the optics, 60 empty bands): 31 s on 16 vCPUs (AMD EPYC).", "Together these used 34 vCPU-minutes."]}}